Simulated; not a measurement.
{"material": "amorphous Si₅₄Ge₂₂Ti₁₆B₈ oxide", "nominal_atomic_percent": {"B": 2.7, "Ge": 7.43, "O": 66.22, "Si": 18.24, "Ti": 5.41}, "how_its_cells_were_made": "The learned potential PET-MAD-S 1.6 cooled 6 melts of about 99 atoms (starting temperature 4100 to 4500 K) at 110 to 120 K/ps, with its pressure corrected to DFT's, to 45% of their starting temperature, and then to 300 K in a few ps. VASP, in r²SCAN+rVV10 without spin, then relaxed each glass's atoms and volume at 0 K. Springs kept the hot anions from pairing. So fast a quench leaves more disorder than a real glass has, and the composition may really crystallise or unmix.", "caution": "Some of these results are doubtful; see the notes after them.", "cell": "Number 5 of 6. One cell's values scatter about the glass's.", "atoms_in_the_cell": {"B": 4, "Ge": 7, "O": 66, "Si": 18, "Ti": 5}, "structure": {"method": "A learned potential's quench, last relaxed in r²SCAN+rVV10 by our DFT code.", "cubic_cell_side_angstrom": 11.7, "positions_angstrom": {"B": [[0.79, 1.23, 1.82], [3.98, 2.93, 11.66], [8.29, 4.47, 9.84], [5.09, 4.42, 2.85]], "Ge": [[2.74, 10.35, 4.72], [6.69, 2.65, 11.31], [1.16, 2.12, 8.2], [3.34, 9.11, 0.7], [7.92, 7.03, 9.68], [5.34, 9.14, 9.83], [11.51, 11.23, 9.31]], "O": [[9.79, 3.56, 5.36], [1.77, 6.61, 6.45], [9.05, 4.76, 0.93], [3.77, 11.02, 3.53], [10.6, 9.5, 0.22], [5.92, 10.77, 9.86], [11.43, 5.55, 7.87], [8.75, 6.0, 5.02], [10.36, 11.32, 8.02], [8.03, 10.23, 7.47], [8.21, 4.07, 3.31], [4.87, 2.37, 5.89], [2.87, 3.69, 11.45], [3.45, 6.74, 4.38], [2.57, 2.54, 4.88], [4.59, 8.58, 11.28], [2.71, 2.54, 7.51], [4.89, 1.55, 3.22], [8.76, 0.84, 6.39], [9.57, 2.34, 1.85], [7.05, 3.07, 1.26], [10.68, 0.13, 10.75], [10.6, 5.14, 3.36], [10.96, 7.08, 5.87], [7.98, 0.61, 8.95], [8.38, 10.47, 10.77], [10.12, 7.86, 3.61], [0.45, 4.56, 5.62], [5.59, 3.92, 3.96], [6.65, 8.1, 9.32], [11.28, 6.85, 10.14], [8.58, 8.51, 5.65], [5.11, 3.22, 10.9], [4.59, 4.9, 1.85], [8.02, 3.23, 10.3], [9.67, 4.87, 9.77], [9.2, 11.5, 1.28], [11.02, 7.09, 0.99], [3.49, 10.83, 0.92], [1.92, 1.22, 2.72], [1.64, 11.69, 5.11], [0.28, 9.58, 9.62], [9.21, 7.09, 8.42], [1.19, 0.47, 8.77], [8.78, 7.05, 11.17], [0.77, 3.1, 9.57], [1.32, 6.77, 2.93], [11.68, 4.65, 0.11], [6.03, 8.98, 6.34], [1.9, 8.96, 4.08], [3.55, 8.15, 2.15], [7.33, 5.36, 9.51], [7.4, 10.8, 4.99], [3.55, 4.68, 6.12], [11.56, 2.39, 7.05], [0.86, 1.86, 0.66], [4.26, 7.17, 6.78], [7.08, 1.75, 4.62], [1.75, 8.65, 0.11], [4.28, 9.13, 8.47], [0.11, 2.13, 4.47], [9.26, 0.56, 3.8], [3.52, 9.75, 6.14], [6.9, 0.93, 11.32], [3.95, 1.83, 0.77], [11.44, 0.55, 2.32]], "Si": [[11.33, 3.15, 5.65], [1.56, 1.41, 4.35], [8.81, 11.63, 7.73], [4.54, 8.76, 6.92], [10.42, 6.15, 8.95], [9.33, 4.69, 4.28], [0.3, 5.97, 6.42], [7.48, 9.6, 6.09], [7.29, 11.54, 10.2], [8.11, 0.56, 4.94], [5.6, 2.33, 4.42], [9.72, 10.82, 11.62], [3.42, 3.07, 6.15], [3.27, 6.26, 5.92], [9.57, 7.41, 5.08], [8.48, 3.54, 1.81], [2.59, 7.66, 3.36], [9.84, 0.83, 2.34]], "Ti": [[0.12, 8.48, 11.07], [1.1, 3.37, 11.32], [10.17, 5.8, 11.69], [3.8, 0.56, 2.1], [11.24, 6.74, 2.75]]}}, "density": {"method": "The volume that VASP's r²SCAN+rVV10 gave after the learned potential's quench.", "known_error": "It was 4% from the measured density (root mean square) in 45 oxide glasses and dense films.", "caution": "Some of these results are doubtful; see the notes after them.", "g_per_cm3": 2.44, "notes_on_the_results": {"caution": ["In this cell, 8.9% of the volume lies over 2.2 Å from any atom, where another cell of this glass has 1%. Such holes can put the density, the conductivity and the dielectric constants far under a dense film's."]}}, "thermal_conductivity": {"method": "Calculated by the harmonic theory of Allen and Feldman, in r²SCAN+rVV10 without spin, by our plane-wave PAW DFT code. That relaxed the cell's atoms again at its volume, to 0.003 eV/Å, and found its force constants by perturbation theory, at 500 eV and Γ. They were interpolated to 4×4×4 wavevectors, with the long-ranged forces of the Born charges. A mode's diffusivity sums its couplings to the others by the heat flux, and we gave that sum's delta function a Gaussian's standard deviation of 1.4 meV, which is four spacings of the lower half of the modes. The modes have Bose–Einstein statistics, and the structure is frozen at every temperature. Anharmonicity, the long free paths of sound waves, any electrons' heat and a film's interfaces are left out.", "known_error": "It usually reads low, and it failed its check on films. For about 55 bulk oxide glasses at room temperature, it gave a median 0.8 of the measured value, and 0.65 to 1.1 for eight in ten. About a quarter of those were measured as diffusivities, which we multiplied by our own heat capacities. For 19 oxide and nitride films the median was 0.8 too, but that range was 0.5 to 1.6, and it predicted the changes between one laboratory's films no better than assuming none. In–Zn and In–Ga–Zn oxides read 0.45 to 0.75, and no oxide of Hf or Zr could be checked. Other temperatures are nearly unchecked, and the cold values can be much lower still, as Si₃N₄'s was at 100 K.", "at_300_k_w_per_m_k": 0.673, "along_x_y_and_z_at_300_k_w_per_m_k": [0.682, 0.667, 0.67], "by_temperature_w_per_m_k": {"100 K": 0.378, "150 K": 0.499, "200 K": 0.577, "250 K": 0.632, "300 K": 0.673, "400 K": 0.729, "500 K": 0.765, "600 K": 0.789}}, "dielectric_response": {"method": "Perturbation theory in r²SCAN+rVV10 by our DFT code, on a shifted 2×2×2 mesh, with the ions' part from the harmonic modes at Γ. One soft mode can dominate that part in a cell.", "known_error": "These weren't themselves checked against measurements. In 356 oxide cells both constants were a median 2% above those of a method in VASP, whose static constant erred by about 25% against measured oxides. That one was 1.6 to 1.8 times too high for five of nine films with much La or Zr, and only 0.4 to 0.6 of the four highest measured constants, those of Nb₂O₅, SrTa₂O₆, LaLuO₃ and a bismuth borate.", "electronic_dielectric_constant": 2.38, "static_dielectric_constant": 4.79, "mean_born_charges_e": {"B": 2.15, "Ge": 3.42, "O": -1.7, "Si": 3.3, "Ti": 4.06}}, "notes_on_the_results": {"caution": ["In this cell, as last relaxed in r²SCAN+rVV10 by our DFT code, boron has only two neighbours within 2 Å at 1 of 4 sites. The learned potential's fast quench often leaves such atoms, which a real glass needn't have. In r²SCAN+rVV10, cells with them typically have a harmonic mode at 1,800 to 2,100 cm⁻¹, which cells without them lack."]}, "run_times": ["r²SCAN+rVV10 relaxation, perturbation theory with a field and Allen–Feldman sums in our DFT code (100 atoms): 619 s on 16 vCPUs (AMD EPYC)."]}